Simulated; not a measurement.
{"formula": "Ti11Pt4Zn9", "space_group": "Cmmm", "property": "Bader charges", "method": {"name": "r²SCAN, with Bader's analysis of the density", "program": "our DFT code", "known_error": "In our tests on over 100 crystals, our DFT code's and VASP's mean charges of an element differed by 0.01 e in the median, and by about 0.3 e at most, in perchlorates, where our DFT code's match a calculation with all the electrons."}, "notes": ["Sites are numbered by element in the order of the structure's list, and are given only where an element's atoms differ by 0.05 e or more.", "A Bader charge is not an oxidation state: in a salt it's usually smaller, and in an alloy it also counts how the atoms share the space.", "Our own script averages the atoms' charges, and gives any maximum of the density on a bond between two like atoms of a non-metal or metalloid to those atoms.", "Electrons between the atoms, as in an electride, count as an atom's unless the density has a maximum there.", "The values leave out spin–orbit coupling.", "The remaining notes are on the crystal's structure and ground state.", "r²SCAN can give a metal moments that are too large, or that the real one lacks, and can choose the wrong order."], "caution": "The crystal's structure or ground state is in some doubt; see the notes after the results.", "structure": {"cell": {"a": 12.933, "b": 19.657, "c": 2.968}, "sites": [["Ti", "2a", 0, 0, 0], ["Ti", "4g", 0.2801, 0, 0], ["Ti", "4i", 0, 0.1614, 0], ["Ti", "4i", 0, 0.3629, 0], ["Ti", "8p", 0.2269, 0.1783, 0], ["Pt", "8q", 0.1558, 0.4, 0.5], ["Zn", "2c", 0.5, 0, 0.5], ["Zn", "8q", 0.1036, 0.2632, 0.5], ["Zn", "8q", 0.1346, 0.074, 0.5]], "relaxed_in": "r²SCAN", "starting_structure": "a calculated one from the Alexandria database"}, "values": {"mean_charges_e": {"Ti": 1.23, "Pt": -1.74, "Zn": -0.73}, "charges_of_unlike_sites_e": {"Ti1": 1.09, "Ti2": 1.46, "Ti3": 0.99, "Ti4": 1.45, "Ti5": 1.15, "Zn1": 0.12, "Zn2": -0.84, "Zn3": -0.82}, "mean_basin_volumes_Å3": {"Ti": 11.5, "Pt": 22.5, "Zn": 17.9}}, "ground_state": {"method": "r²SCAN", "program": "our DFT code", "energy_above_hull_meV_per_atom": 59, "magnetic_order": "antiferromagnetic", "kind_of_order_is_decided_in_this_method": false}, "notes_on_the_results": {"notes": ["The remaining notes are on the crystal's structure and ground state.", "The magnetic order is undecided, since the lowest states are too close to rank with confidence."]}, "run_times": {"this_property": ["Our DFT code, r²SCAN single point with Bader charges (48 atoms, 120 k-points, spin-polarised): 6.4 min on 16 vCPUs (Intel Xeon)."]}}